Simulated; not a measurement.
{"material": "amorphous Si₁₀Se₉₀", "family": "infrared chalcogenide glasses", "design": {"base": "Se", "second": "Si", "second_percent": 10, "third": null, "third_percent": 0, "fourth": null, "fourth_percent": 0}, "nominal_atomic_percent": {"Se": 90.0, "Si": 10.0}, "method": "One cell of this glass, which learned potentials quenched from the melt and DFT then relaxed. One cell's values scatter about the glass's. The melts were cooled under a load, which was chosen to bring six trial glasses near their measured densities. So fast a quench leaves more disorder than a real glass has, and the composition may really crystallise or unmix. VASP then calculated the cells in r²SCAN+rVV10 at one k-point, without spin. A cell counts as relaxed if no force is over 0.15 eV/Å. A learned potential proposes how the ions follow a strain or a field, and directions in which it slides are pinned. That can leave one cell's modulus a fifth too high. The moduli are Voigt's averages, an upper bound. Neighbours are counted within 0.4 Å of the sum of their covalent radii but not across four-membered rings, and their means are over the atoms. The mean bond length averages each kind of bond's median. The formation energy is from the elements' crystals and molecules, whose runs had their own cutoff and k-meshes, with no correction. The electrons' responses are plain r²SCAN's. The spectrum is of independent electrons on a finer mesh, with the empty bands raised by HSE06's shift. Tauc's line is fitted where α is 100,000 to 400,000 per cm. The index is at 1550 nm, from that spectrum alone. The index leaves out the defects' absorption, below the Tauc gap or under 0.25 eV in r²SCAN. A nearly gapless cell's index can be a fifth from the others'.", "check_against_measurements": {"summary": "Against measurements on chalcogenide films and glasses, this method's mean error, and its root-mean-square error in a change, were: density 3% low and 4% (32 cases, and 1 with no value); Young's modulus 14% low and 20% (32 cases); index 7% high and 11% (18 cases); dielectric constant κ 4% high and 24% (8 cases, and 2 with no value); Tauc gap 22% low and 29% (27 cases). Over amorphous materials of all sorts, they were 1% high and 2% for 50 bond lengths, and 1% high and 13% for 53 coordination numbers. Between like materials the Tauc gap did no better than predicting no change. There were too few cases to judge dielectric constant κ. No formation energy or thermal conductivity was compared.", "properties": {"density": {"bar": "met", "least_change_taken_as_resolved": "10%"}, "Young's modulus": {"bar": "missed, with an error in a change of 20%, against a bar of 13% and 44% for predicting no change", "least_change_taken_as_resolved": "22%"}, "refractive index": {"bar": "missed, with an error in a change of 11%, against a bar of 3.5% and 22% for predicting no change", "least_change_taken_as_resolved": "13%"}, "mean bond length": {"bar": "missed, with an error in a change of 2.7% among films, against a bar of 2% and 22% for predicting no change", "least_change_taken_as_resolved": "4%"}, "mean coordination number": {"bar": "missed, with an error in a change of 13% (15% among films), against a bar of 10% and 69% for predicting no change", "least_change_taken_as_resolved": "17%"}}, "failed": {"Tauc gap, between like materials": "an error in a change of 29%, against a bar of 9% and 24% for predicting no change"}}, "atoms_in_the_cell": {"Se": 90, "Si": 10}, "density_g_per_cm3": 3.951, "youngs_modulus_gpa": 11.43, "mean_coordination": 2.2, "mean_bond_length_angstrom": 2.336, "formation_energy_ev_per_atom": -0.059, "bulk_modulus_gpa": 10.256, "shear_modulus_gpa": 4.349, "failures": [], "structure_from_the_learned_potential": {"cubic_cell_side_angstrom": 14.624, "positions_angstrom": {"Se": [[13.452, 0.608, 6.924], [14.137, 4.092, 8.005], [10.762, 12.942, 4.026], [11.202, 3.291, 5.812], [0.696, 2.549, 14.04], [2.609, 11.143, 11.634], [10.255, 7.596, 9.853], [6.108, 11.945, 11.589], [4.93, 11.231, 5.033], [12.322, 11.017, 10.216], [13.336, 12.617, 0.876], [3.415, 2.944, 11.587], [3.153, 14.321, 6.071], [11.211, 0.579, 3.319], [9.995, 11.816, 2.16], [2.883, 13.014, 10.144], [11.243, 14.363, 6.947], [2.994, 12.011, 6.151], [9.014, 6.264, 11.366], [7.875, 4.009, 3.986], [2.604, 7.954, 1.08], [2.205, 13.712, 13.765], [9.417, 7.369, 3.48], [2.053, 5.937, 12.794], [13.156, 10.358, 4.763], [0.074, 13.757, 4.15], [4.261, 3.19, 4.871], [11.897, 10.444, 8.048], [1.773, 5.908, 4.373], [10.244, 9.687, 12.52], [8.384, 12.786, 11.377], [3.715, 7.007, 9.948], [12.139, 3.583, 11.042], [11.955, 10.777, 1.32], [14.051, 6.694, 10.702], [8.18, 4.032, 7.72], [2.773, 2.023, 9.492], [11.464, 13.303, 10.297], [7.962, 0.884, 1.39], [8.195, 0.91, 5.4], [5.03, 1.582, 3.379], [5.272, 0.018, 13.509], [0.757, 13.452, 9.37], [6.555, 11.679, 0.776], [6.433, 12.434, 8.003], [10.729, 4.159, 1.808], [7.44, 5.828, 0.767], [4.174, 10.084, 3.136], [12.271, 8.805, 13.312], [3.855, 7.863, 7.73], [0.15, 7.672, 7.459], [6.917, 6.026, 10.471], [9.049, 7.505, 5.819], [4.694, 2.753, 1.317], [0.559, 12.348, 2.308], [8.635, 11.115, 5.546], [12.662, 6.608, 12.663], [5.927, 0.565, 10.077], [12.781, 14.252, 11.924], [2.398, 8.193, 13.395], [5.617, 6.711, 4.014], [4.182, 5.346, 13.587], [6.114, 5.122, 7.273], [11.073, 2.258, 9.389], [6.861, 9.45, 14.48], [0.489, 9.26, 4.054], [6.068, 10.725, 9.606], [0.837, 11.839, 12.928], [4.309, 11.558, 1.298], [14.517, 0.61, 10.647], [11.177, 6.114, 8.267], [8.736, 12.118, 7.67], [14.279, 2.923, 3.154], [3.981, 5.927, 1.223], [1.058, 0.407, 0.594], [14.339, 5.764, 1.114], [9.835, 5.971, 0.595], [11.913, 2.943, 0.172], [9.361, 12.825, 13.503], [4.897, 2.012, 8.505], [7.883, 1.731, 7.626], [9.478, 0.416, 14.244], [9.107, 9.126, 0.001], [1.944, 9.199, 7.649], [2.121, 0.272, 4.021], [7.412, 9.157, 5.949], [6.841, 3.074, 12.983], [12.912, 6.222, 4.615], [5.473, 7.853, 11.187], [13.7, 11.449, 6.749]], "Si": [[7.587, 6.075, 3.039], [6.29, 1.676, 0.08], [0.184, 7.331, 5.206], [13.968, 3.52, 0.959], [6.005, 4.698, 5.039], [5.316, 1.689, 11.953], [10.449, 1.2, 5.353], [14.49, 5.186, 3.317], [12.498, 2.571, 7.581], [12.812, 5.167, 9.545]]}}, "structure_relaxed_by_dft": {"cubic_cell_side_angstrom": 14.589, "positions_angstrom": {"Se": [[13.114, 0.238, 7.108], [13.889, 3.773, 8.014], [10.737, 12.5, 4.052], [11.134, 2.99, 5.664], [1.4, 2.419, 14.29], [2.345, 11.399, 11.203], [10.341, 7.574, 9.886], [5.839, 12.289, 11.741], [5.145, 11.283, 5.333], [12.504, 10.946, 10.273], [13.645, 12.45, 1.138], [4.122, 3.889, 11.946], [2.958, 14.05, 6.659], [11.268, 0.164, 3.338], [10.286, 11.324, 2.119], [2.824, 13.567, 10.381], [10.865, 14.076, 6.97], [2.971, 11.797, 6.198], [9.027, 6.221, 11.321], [8.257, 4.165, 3.849], [1.643, 9.48, 0.386], [2.258, 13.267, 13.989], [9.074, 7.858, 3.157], [2.348, 6.467, 13.016], [13.264, 10.25, 4.762], [0.068, 13.622, 4.49], [4.728, 2.717, 4.561], [11.968, 10.155, 8.204], [1.746, 5.579, 4.436], [10.524, 9.62, 12.494], [8.032, 13.143, 11.444], [3.79, 6.705, 9.695], [11.623, 3.466, 10.926], [12.425, 10.467, 1.458], [13.991, 6.232, 10.714], [7.968, 3.713, 7.531], [2.582, 2.922, 10.433], [11.402, 13.132, 10.243], [7.872, 0.558, 1.42], [8.019, 0.852, 5.039], [3.793, 2.683, 2.343], [4.994, 0.461, 13.517], [0.783, 14.202, 9.392], [6.873, 11.7, 0.741], [6.171, 12.432, 8.202], [10.746, 3.274, 1.324], [8.003, 5.654, 0.439], [4.692, 10.044, 3.409], [12.477, 8.539, 13.218], [3.805, 7.801, 7.591], [0.111, 7.378, 7.487], [7.069, 5.786, 10.229], [9.455, 7.444, 5.446], [5.47, 3.563, 0.992], [0.843, 12.288, 2.657], [8.409, 10.773, 5.809], [12.598, 6.268, 12.65], [5.541, 1.044, 9.913], [12.508, 14.177, 11.957], [1.305, 8.497, 12.758], [5.547, 6.351, 3.353], [4.293, 7.295, 14.116], [6.075, 4.978, 6.842], [10.623, 2.152, 9.232], [7.144, 9.603, 14.111], [0.614, 9.01, 4.138], [5.784, 10.832, 9.892], [0.663, 11.907, 12.75], [4.704, 11.462, 1.52], [14.151, 0.936, 10.877], [11.027, 6.068, 8.193], [8.444, 11.985, 7.802], [14.227, 2.644, 3.131], [2.927, 7.81, 1.383], [1.324, 0.212, 0.81], [14.315, 5.513, 1.123], [10.352, 5.533, 0.711], [12.369, 2.519, 14.385], [9.296, 12.685, 13.391], [4.137, 2.584, 8.746], [7.42, 1.46, 7.273], [9.594, 0.147, 14.427], [9.312, 8.933, 14.482], [1.807, 9.01, 7.711], [1.824, 0.507, 4.799], [7.703, 8.59, 6.435], [7.521, 2.78, 12.807], [12.856, 6.008, 4.565], [5.548, 7.535, 10.939], [13.648, 11.259, 6.819]], "Si": [[7.735, 6.057, 2.696], [6.519, 1.765, 0.024], [0.182, 7.067, 5.224], [14.238, 3.244, 0.911], [6.123, 4.517, 4.596], [5.514, 2.068, 11.965], [10.29, 0.913, 5.244], [14.447, 4.91, 3.326], [12.224, 2.293, 7.559], [12.563, 4.954, 9.471]]}}, "run_times": ["melt and quench on a learned NEP in LAMMPS, and an anneal on PET-MAD-S 1.6, 6 runs (100 atoms): 737 to 1,144 s each on 4 vCPUs (AMD EPYC, Intel Xeon).", "r²SCAN+rVV10 relaxation in VASP, 6 runs (100 atoms): 300 to 2,582 s each on 16 vCPUs (AMD EPYC, Intel Xeon).", "r²SCAN response to a field in VASP, 4 runs (100 atoms): 976 to 1,307 s each on 16 vCPUs (Intel Xeon).", "r²SCAN+rVV10 force constants in VASP, 4 runs (100 atoms): 423 to 689 s each on 16 vCPUs (AMD EPYC, Intel Xeon).", "r²SCAN+rVV10 elastic constants in VASP, with no result: 985 s on 16 vCPUs (Intel Xeon).", "HSE06 levels in VASP, 4 runs (100 atoms): 182 to 258 s each on 16 vCPUs (AMD EPYC).", "r²SCAN optical spectrum in VASP, 4 runs (100 atoms): 387 to 825 s each on 16 vCPUs (AMD EPYC, Intel Xeon).", "r²SCAN+rVV10 elastic constants in VASP, 5 runs (100 atoms): 730 to 1,579 s each on 16 vCPUs (AMD EPYC, Intel Xeon)."]}